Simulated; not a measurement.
{"formula": "AmGe(PO4)2", "space_group": "C2/m", "property": "band gap", "method": {"name": "HSE06, without phonons or spin–orbit coupling", "program": "our DFT code", "known_error": "We have no test on such magnets, and in our tests on four magnetic dioxides of actinides HSE06 missed the measured gap by 0.3 eV on average."}, "notes": ["The least direct gap is taken within one spin.", "With americium this gap may depend on the code: in our one test, of its diiodide, VASP's was 0.4 eV narrower than our DFT code's.", "HSE06 with spin–orbit coupling isn't set up here for magnets.", "Spin–orbit coupling, which is left out, may change this gap.", "Coordinates of k are in the reciprocal axes of the conventional cell.", "The remaining notes are on the crystal's structure and ground state.", "Nearly all the compounds of Am from which the hull is built are copies of like elements' compounds, so a missing competing phase is likelier than usual.", "A partly filled 5f shell has several states in r²SCAN, and a calculation can end in one that is up to 0.1 eV per atom above the lowest, with another gap and another ranking of the magnetic orders. In our tests against measurement, r²SCAN bound trivalent americium too weakly, by about 0.8 eV for each Am atom, and tetravalent by 0.4. So it can make americium divalent where it really isn't.", "The ground state's moments on americium are the spins alone, without the orbital moments that spin–orbit coupling brings. In trivalent americium, the usual kind, the orbital moment cancels the spin, so americium may really have no moment.", "r²SCAN puts the filled 5f levels of americium too high and the empty ones too low, so the real gap may be much wider than r²SCAN's, as it was by 1.5 to 2 eV in our tests of three dioxides.", "r²SCAN can choose the wrong magnetic order, or give one to a crystal that really has none."], "caution": "The crystal's structure or ground state is in some doubt; see the notes after the results.", "values": {"band_gap_eV": 1.68, "gap_type": "indirect", "valence_top_at": "zone-boundary point k = (0.5, 0.5, −0.5)", "conduction_bottom_at": "Γ", "least_direct_gap_eV": 1.73, "least_direct_gap_at": "Γ", "band_gap_with_spin_orbit_eV": null}, "structure": {"cell": {"a": 7.879, "b": 5.089, "c": 7.425, "beta": 94.48}, "sites": [["Am", "2a", 0, 0, 0], ["Ge", "2c", 0, 0, 0.5], ["P", "4i", 0.3684, 0, 0.7053], ["O", "4i", 0.2313, 0, 0.5488], ["O", "4i", 0.311, 0, 0.8947], ["O", "8j", 0.0183, 0.2522, 0.3149]], "relaxed_in": "r²SCAN", "starting_structure": "a guess, made by putting other elements into another crystal's structure, with its cell estimated from like compounds, by learned potentials and a fit to DFT's volumes"}, "ground_state": {"method": "r²SCAN", "program": "our DFT code", "energy_above_hull_meV_per_atom": 89, "band_gap_eV": 0.19, "band_gap_with_spin_orbit_eV": 0.0, "magnetic_order": "ferromagnetic", "kind_of_order_is_decided_in_this_method": false}, "notes_on_the_results": {"notes": ["Both edges belong to the majority spin.", "The remaining notes are on the crystal's structure and ground state.", "The magnetic order is undecided, since the lowest states are too close to rank with confidence.", "The gap depends on the order: in r²SCAN and on the same k-points, another state, with opposed spins and no net moment, has a gap that is 0.10 eV wider."]}, "run_times": {"this_property": ["Our DFT code, HSE06 single point with band energies (12 atoms, 48 k-points, bands at 4 k-points, spin-polarised): 1.8 min on 16 vCPUs (Intel Xeon).", "Our DFT code, PBEsol+U single point (12 atoms, 18 k-points, spin-polarised): 12 s on 4 vCPUs (Intel Xeon).", "Our DFT code, HSE06 single point (12 atoms, 48 k-points, spin-polarised): 72 s on 16 vCPUs (Intel Xeon).", "Together these used 49 vCPU-minutes."]}}